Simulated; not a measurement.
{"formula": "Na3HBrCl", "space_group": "P2_1/m", "property": "spin–orbit splittings at the band edges", "method": {"name": "r²SCAN with spin–orbit coupling", "program": "dft", "known_error": "In our tests on 11 semiconductors with no atom heavier than tellurium, r²SCAN's split-off energies were typically 5% under the measured ones (in Carrier and Wei, arXiv:cond-mat/0403409), while its gaps are usually too narrow, and its spin splittings have had only one test against measurement (Sakano et al., arXiv:1205.3005)."}, "notes": ["The bands, and so the gap, were made self-consistent with spin–orbit coupling, with no atom moved.", "The crystal has an inversion, which with time reversal keeps every level twofold, so no band's spins are split.", "Coordinates of k are in the reciprocal axes of the conventional cell.", "The remaining notes are on the crystal's structure and ground state.", "The gap in r²SCAN+rVV10 is typically 20 to 30% too narrow, by our tests."], "structure": {"cell": {"a": 8.096, "b": 4.062, "c": 8.862, "beta": 97.19}, "sites": [["Na", "2e", 0.0929, 0.25, 0.3555], ["Na", "2e", 0.3504, 0.25, 0.9735], ["Na", "2e", 0.6176, 0.25, 0.3403], ["H", "2e", 0.6141, 0.25, 0.0951], ["Br", "2e", 0.6579, 0.25, 0.6811], ["Cl", "2e", 0.1377, 0.25, 0.6639]], "relaxed_in": "r²SCAN+rVV10", "starting_structure": "a calculated one from the Alexandria database"}, "values": {"r²SCAN_gap_without_the_coupling_eV": 3.29, "r²SCAN_gap_with_the_coupling_eV": 3.28, "valence_top_at": "near k = (0.33, 0, −0.25)", "conduction_bottom_at": "near k = (0.23, 0, −0.21)", "valence_spin_splitting_meV": 0, "valence_spin_splitting_coefficient_α_eV_Å": 0, "conduction_spin_splitting_meV": 0, "conduction_spin_splitting_coefficient_α_eV_Å": 0}, "ground_state": {"method": "r²SCAN+rVV10", "program": "dft", "energy_above_hull_meV_per_atom": 95, "magnetic_order": "none"}, "notes_on_the_results": {"notes": ["Without the coupling, neither edge is a threefold level that lies clear of the other bands, so no split-off energy is given."]}, "run_times": {"this_property": ["r²SCAN single point, 2 runs (12 atoms): 12 s (140 k-points) and 13 s (36 k-points) on 4 vCPUs (Intel Xeon).", "r²SCAN single point with band energies (12 atoms, 36 k-points, bands at 92 k-points): 5 s on 16 vCPUs (Intel Xeon).", "r²SCAN single point with band energies (12 atoms, 36 k-points, bands at 29 k-points): 10 s on 4 vCPUs (Intel Xeon).", "r²SCAN+SOC single point with band energies (12 atoms, 36 k-points, with a search for the band edges over many further k-points): 8 s on 16 vCPUs (Intel Xeon).", "Together these used 5.8 vCPU-minutes."]}}